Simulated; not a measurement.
{"series": "Ir on As's site in different crystals", "what_changes": "the host, in order of its band gap", "about": "These values are gathered from the members' own records, and the series may have further members that aren't given here. A pair of members is compared in the methods that have both. The methods disagree on it if two put it in opposite orders, each by more than any stated margin, and it's otherwise too close to tell if one is within that margin. Signs are counted likewise. A percentage is null where the mean size is within the margin. Agreement between methods doesn't show that they're right.", "quantities": [{"quantity": "formation energy from the elements at 0 K, with the Fermi level in mid-gap, in eV", "methods_and_checks": ["The guest comes from its element at 0 K, and any atom that it replaces returns to its own, so no compound limits their chemical potentials. The Fermi level is in the middle of HSE06's gap, and each method has its own lowest charge there. The elements have r²SCAN's structures and magnetic orders in each method, but for weak moments and moves worth under 0.05 eV, and any change that r²SCAN found in a larger supercell is added in each. Unless it's noted otherwise, the r²SCAN and rev-vdW-DF2 values are VASP's, shifted by our DFT code's difference from it on single points in r²SCAN. The HSE06 value comes from the same code and supercells as its levels, with no dispersion forces. The rev-vdW-DF2 value comes from single points in VASP on r²SCAN's structures and spins, at each charge within 0.5 eV of the lowest in r²SCAN. HSE06's and rev-vdW-DF2's formation energies haven't been checked against measurements."], "members": [{"member": "As2Te3 (C2/m)", "note": "HSE06's value rests on elemental Ir, and a hybrid is poorly suited to a metal with partly filled d bands.", "r²SCAN+rVV10": -0.81, "HSE06": -1.32, "rev-vdW-DF2": -0.46}, {"member": "As2Se3 (C2/m)", "r²SCAN+rVV10": -0.64, "rev-vdW-DF2": -0.26}, {"member": "As2Se3 (P2_1/c)", "note": "HSE06's value rests on elemental Ir, and a hybrid is poorly suited to a metal with partly filled d bands.", "r²SCAN+rVV10": 1.3, "HSE06": 0.86, "rev-vdW-DF2": 1.2}], "agreement": {"margin": 0.1, "all methods": {"on_each_member's_sign": {"agree": 3, "disagree": 0}, "on_each_pair's_order": {"agree": 3, "disagree": 0}}, "rev-vdW-DF2 against r²SCAN+rVV10": {"on_each_member's_sign": {"agree": 3, "disagree": 0}, "on_each_pair's_order": {"agree": 3, "disagree": 0}, "mean_difference": 0.21, "mean_absolute_difference_as_percent_of_the_mean_size": 30.2, "mean_absolute_difference_in_changes_between_members_as_percent_of_their_mean_size": 22.7}, "HSE06 against r²SCAN+rVV10": {"on_each_member's_sign": {"agree": 2, "disagree": 0}, "on_each_pair's_order": {"agree": 1, "disagree": 0}, "mean_difference": -0.475, "mean_absolute_difference_as_percent_of_the_mean_size": 45.0, "mean_absolute_difference_in_changes_between_members_as_percent_of_their_mean_size": 3.3}}}]}